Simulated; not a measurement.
{"formula": "CeCu2Zn3", "space_group": "P6/mmm", "property": "surface energy and work function", "of": {"face": "(0 0 0 1)", "terminations": ["3 Zn, with CeCu2 at 2.10 Å beneath it as cut", "CeCu2, with 3 Zn at 2.10 Å beneath it as cut"]}, "method": {"name": "r²SCAN on a slab", "program": "dft"}, "notes": ["The cut breaks 25.6 Ce–Zn (3.34 Å) and 25.6 Cu–Zn (2.58 Å) bonds per nm², for the two new faces together.", "The slab's two sides differ, so its energy and stress are their means, and any pair of numbers is in the order of the terminations.", "The slab is bare and stoichiometric. A learned potential (PET-OMat) chose its cut and starting positions, from which r²SCAN relaxed it, with its middle held.", "The remaining notes are on the crystal's structure and ground state.", "r²SCAN leaves the 4f electron of trivalent Ce at the Fermi level, which can make an insulator a metal. A partly filled 4f shell has several states in r²SCAN, and a calculation can end in one that is up to 0.1 eV per atom above the lowest.", "r²SCAN can give a metal moments that are too large, or that the real one lacks, and can choose the wrong order."], "caution": "Some of these results are doubtful; see the notes after them.", "structure": {"cell": {"a": 5.199, "c": 4.198}, "sites": [["Ce", "1a", 0, 0, 0], ["Cu", "2c", "1/3", "2/3", 0], ["Zn", "3g", 0.5, 0, 0.5]], "relaxed_in": "r²SCAN", "starting_structure": "a measured one from the Crystallography Open Database", "slab": {"atoms": 36, "thickness_A": 12.6, "surface_cell": {"a": 5.2, "b": 9.01, "gamma": 90.0}}}, "values": {"mean_surface_energy_J_per_m2": null, "work_function_eV": null}, "ground_state": {"method": "r²SCAN", "program": "dft", "energy_above_hull_meV_per_atom": 0, "magnetic_order": "antiferromagnetic"}, "notes_on_the_results": {"notes": ["Those differ slightly, which adds to the error of any difference between the runs, and can by itself fail a check.", "The slab, or the cell that it's set against, may not have kept the crystal's state of spins and orbitals. So its figures are unreliable, and none is given as a value."], "on_the_method": {"known_error": "None applies, since it gives no value."}}, "run_times": {"this_property": ["The learned potential PET-OMat, first guess at the structure, which DFT may not use (12 atoms): 8 s on 4 vCPUs (AMD EPYC).", "The learned potential PET-OMat, screening and relaxations of candidate slabs, 3 runs (at most 96 atoms): from 43 s (1 face) to 5.8 min (12 faces) on 16 vCPUs (AMD EPYC), summing to 7.8 min.", "r²SCAN relaxation in a fixed cell, with its SCF unconverged, 2 runs (spin-polarised, cell with vacuum): 14 min (24 atoms, 63 k-points) and 48 min (36 atoms, 28 k-points, 3 steps) on 16 vCPUs (AMD EPYC).", "r²SCAN relaxation in a fixed cell (24 atoms, 63 k-points, spin-polarised, cell with vacuum, 4 steps): 56 min on 16 vCPUs (AMD EPYC).", "r²SCAN relaxation in a fixed cell (36 atoms, 28 k-points, spin-polarised, cell with vacuum, 4 steps): 68 min on 32 vCPUs (AMD EPYC).", "r²SCAN single point, 2 runs (spin-polarised, cell with vacuum): 52 min (24 atoms, 143 k-points) and 1.9 h (36 atoms, 66 k-points) on 32 vCPUs.", "r²SCAN single point, 2 runs (12 atoms, spin-polarised): 1.9 min (1,144 k-points) and 5.8 min (1,056 k-points) on 16 vCPUs (AMD EPYC).", "r²SCAN single point, with its SCF unconverged (36 atoms, 66 k-points, spin-polarised, cell with vacuum): 63 min on 16 vCPUs (AMD EPYC).", "r²SCAN relaxation in a fixed cell, 2 runs (48 atoms, 24 k-points, spin-polarised, cell with vacuum, 5 steps): 5.5 to 10 min each on 16 vCPUs (AMD EPYC).", "r²SCAN single point, 3 runs (spin-polarised): from 3.0 min (12 atoms, 1,188 k-points) to 8.0 min (48 atoms, 54 k-points, cell with vacuum) on 16 vCPUs (AMD EPYC), summing to 19 min.", "Together these used 185 vCPU-hours.", "These runs were for 4 cuts of its faces together."]}}